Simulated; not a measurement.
{"formula": "Cs2Pu3Br8", "space_group": "C2/m", "property": "relaxed structure and formation energy", "method": {"name": "r²SCAN+rVV10", "program": "dft", "known_error": "On compounds of Pa to Cm in our tests, with or without rVV10, it missed over 50 measured formation enthalpies by 0.07 to 0.08 eV per atom and 147 volumes by 2.2% on average."}, "notes": ["A learned potential took the relaxation's first steps, and DFT finished it. No distortion of lower symmetry was looked for, except any that an order of spins or orbitals brings, so the crystal may be unstable against one.", "The values with spin–orbit coupling rest on a further run, with no atom moved and the spins started along c. All the others leave it out. With Pa to Cm we haven't tested the coupling's effect on the formation energy against measurement, and it can differ much between functionals and between programs.", "The hull is built from a list of measured and predicted phases of these elements, in the same method. Most of those were relaxed by a learned potential and then loosely by DFT, which in a few left the potential's cell as it was.", "In our tests the cohesive energies of Th to Cm missed by up to 1 eV per atom.", "The density takes Pu's mass number as 244.", "The states at the Fermi level are averaged over about 0.1 eV.", "A label such as Pu1 counts that element's sites, in the structure's order.", "The formation energy is relative to bcc Cs, distorted δ-Pu (not its usual form, antiferromagnetic in r²SCAN+rVV10, unlike the real metal) and solid Br₂.", "Our list of phases has no other structure of this formula, so none was compared.", "A partly filled 5f shell has several states in r²SCAN, and a calculation can end in one that is up to 0.1 eV per atom above the lowest, with another gap and another ranking of the magnetic orders. In our tests, r²SCAN's volumes for metals with moments on plutonium ran from 6% too small to 10% too large. In our tests, r²SCAN put plutonium's dihalides, Pu₂Cl₅ and Pu₂Br₅ 50 to 150 meV per atom below mixtures of the metal and the trihalide. That is doubtful, since a study of the phase diagram of Pu and PuCl₃ found no lower chloride (Los Alamos report LADC-5728).", "The moments on plutonium are the spins alone, without the orbital moment, which opposes the spin and is usually as large or larger. The real moments on plutonium, and their order, may be quite different, and in many such metals they vanish. With five 5f electrons plutonium's real moment is about 1 μB at most, and with six it is zero, so a larger spin here doesn't mean a larger real moment.", "Plutonium has no stable isotope, so this crystal is radioactive.", "DFT can miss strong correlation in the 5f bands of plutonium, so the real states at the Fermi level may be quite different.", "Without a U, r²SCAN+rVV10 can turn an insulating oxide or halide with moments into a metal.", "r²SCAN+rVV10 can give a metal moments that are too large, or that the real one lacks, and can choose the wrong order."], "caution": "Some of these results are doubtful; see the notes after them.", "structure": {"cell": {"a": 17.931, "b": 8.005, "c": 7.275, "beta": 103.72}, "sites": [["Cs", "4i", 0.2551, 0, 0.8141], ["Pu", "2a", 0, 0, 0], ["Pu", "4h", 0, 0.2263, 0.5], ["Br", "4i", 0.1168, 0, 0.3732], ["Br", "4i", 0.3976, 0, 0.568], ["Br", "8j", 0.0995, 0.2544, 0.8892]], "relaxed_in": "r²SCAN+rVV10", "before_relaxation": {"source": "a calculated one from the Alexandria database", "space_group": "C2/m", "cell": {"a": 17.686, "b": 8.758, "c": 7.548, "beta": 106.68}, "sites": [["Cs", "4i", 0.2642, 0, 0.8238], ["Pu", "2a", 0, 0, 0], ["Pu", "4h", 0, 0.2488, 0.5], ["Br", "4i", 0.099, 0, 0.395], ["Br", "4i", 0.3923, 0, 0.5361], ["Br", "8j", 0.1011, 0.232, 0.8919]]}}, "values": {"formation_energy_eV_per_atom": -1.851, "energy_above_hull_meV_per_atom": 48, "cohesive_energy_eV_per_atom": 3.74, "band_gap_eV": 0.0, "states_at_fermi_level_per_eV_per_atom": 0.31, "unenhanced_sommerfeld_coefficient_mJ_per_K2_per_mol_of_atoms": 0.72, "density_g_per_cm3": 5.36, "volume_Å3_per_atom": 39.02, "magnetic_order": "ferromagnetic", "kind_of_order_is_decided_in_this_method": false, "net_moment_μB_per_formula_unit": 18.0, "formation_energy_with_spin_orbit_eV_per_atom": -1.796, "band_gap_with_spin_orbit_eV": 0.0, "states_at_fermi_level_with_spin_orbit_per_eV_per_atom": 0.43, "dimensions_of_bonding": 3, "is_polar": false, "nearest_neighbours_Å": {"Pu–Br": 2.94, "Cs–Br": 3.45}, "neighbours": {"Cs": "6 Br (1 at 3.45, 3 at 3.56 and 2 at 3.60 Å) [distorted CsBr₆ trigonal prism]", "Pu1": "6 Br (4 at 2.94 and 2 at 3.01 Å) [PuBr₆ octahedron, angles 85 to 95°]", "Pu2": "6 Br (2 at 2.97, 2 at 2.98 and 2 at 3.07 Å) and 1 Pu at 3.62 Å [PuBr₆ octahedron, angles 81 to 108°]", "Br1": "3 Pu (1 at 3.01 and 2 at 3.07 Å) and 1 Cs at 3.56 Å", "Br2": "2 Pu at 2.97 Å (95° apart) and 1 Cs at 3.45 Å", "Br3": "2 Pu at 2.94 and 2.98 Å (87° apart) and 2 Cs at 3.56 and 3.60 Å"}, "lowest_mixture_of_other_formulas": [{"formula": "Cs4Pu6Br19", "space_group": "I23", "share_of_atoms": 0.892, "formation_energy_eV_per_atom": -1.986, "structure_is_from": "Alexandria"}, {"formula": "CsBr", "space_group": "Pm-3m", "share_of_atoms": 0.061, "formation_energy_eV_per_atom": -2.06, "structure_is_from": "the Materials Project"}, {"formula": "Pu", "share_of_atoms": 0.046}], "energy_above_that_mixture_meV_per_atom": 48}, "notes_on_the_results": {"notes": ["Through its 6 Br, each Pu shares edges with 4 Pu. That count leaves out Cs.", "The magnetic order is undecided, since the lowest states are too close to rank with confidence."]}, "run_times": {"relaxation_and_ground_state": ["The learned potential PET-OMat, first guess at the structure, which DFT may not use (13 atoms): 10 s on 4 vCPUs (AMD EPYC).", "r²SCAN+rVV10 single point, 24 runs (spin-polarised): from 20 s (13 atoms, 64 k-points, light settings) to 11 min (26 atoms, 32 k-points, light settings) on 16 vCPUs, summing to 63 min.", "r²SCAN+rVV10 relaxation, 5 runs (spin-polarised): from 3.0 min (13 atoms, 75 k-points, 6 steps) to 13 min (13 atoms, 48 k-points, 13 steps) on 16 vCPUs, summing to 33 min.", "r²SCAN+rVV10 single point, with its SCF unconverged (26 atoms, 32 k-points, spin-polarised, light settings): 7.3 min on 16 vCPUs (Intel Xeon).", "r²SCAN+rVV10 single point with band energies, 2 runs (13 atoms, 192 k-points, spin-polarised): 3.1 min (bands at 26 k-points) and 3.9 min (bands at 139 k-points) on 16 vCPUs (Intel Xeon).", "r²SCAN+rVV10 single point with density of states (13 atoms, 48 k-points, 384-point k-mesh for the density of states, spin-polarised): 2.1 min on 16 vCPUs (Intel Xeon).", "r²SCAN+rVV10+SOC single point with density of states (13 atoms, 48 k-points, 384-point k-mesh for the density of states): 14 min on 16 vCPUs (Intel Xeon).", "Together these used 33 vCPU-hours."]}}